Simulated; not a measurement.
{"formula": "Mn2O(PO4)", "space_group": "P-1", "property": "effective masses", "method": {"name": "r²SCAN+U without spin–orbit coupling or phonons, as the bare bands' conductivity masses, averaged over each edge's carriers at 300 K", "program": "The DFT code and BoltzTraP2 26.3.1"}, "notes": ["A carrier's mass is the harmonic mean over directions.", "The distance to the next band is the least at one k-point, among the states within 0.1 eV of the edge.", "The moments are held in their order, which a real crystal may have lost at 300 K. Another order, even of nearly the same energy, can halve or double a heavy mass.", "Values are capped at 50 mₑ. A heavier mass is only rough, and the interpolation's noise can make it far too light.", "These masses can depend strongly on the U, and with the same U two codes differed by a quarter in one of our tests. Real carriers in such a crystal may hop as small polarons, which are left out.", "The remaining notes are on the crystal's structure and ground state.", "In our tests on oxides, the gap in r²SCAN with a U missed measured ones by 0.5 eV on average, and was about as often too wide as too narrow.", "r²SCAN+U can choose the wrong magnetic order, or give one to a crystal that really has none."], "caution": "Some of these results are doubtful; see the notes after them.", "structure": {"cell": {"a": 6.098, "b": 7.302, "c": 8.474, "alpha": 74.4, "beta": 88.14, "gamma": 80.71}, "sites": [["Mn", "2i", 0.0251, 0.3289, 0.2949], ["Mn", "2i", 0.1445, 0.8884, 0.3775], ["Mn", "2i", 0.3066, 0.137, 0.0474], ["Mn", "2i", 0.4635, 0.7128, 0.6985], ["P", "2i", 0.2167, 0.6966, 0.0662], ["P", "2i", 0.2907, 0.2889, 0.6634], ["O", "2i", 0.017, 0.7077, 0.9585], ["O", "2i", 0.0759, 0.2886, 0.5681], ["O", "2i", 0.1495, 0.8642, 0.6081], ["O", "2i", 0.1841, 0.8655, 0.1489], ["O", "2i", 0.2412, 0.5065, 0.2069], ["O", "2i", 0.248, 0.4803, 0.7182], ["O", "2i", 0.2704, 0.1265, 0.3022], ["O", "2i", 0.3269, 0.1171, 0.814], ["O", "2i", 0.4258, 0.7073, 0.9616], ["O", "2i", 0.4931, 0.2855, 0.553]], "relaxed_in": "r²SCAN+U (U = 1.7 eV on Mn)", "starting_structure": "a calculated one from the Materials Project"}, "values": {"electron_mass_mₑ": 9.7, "electron_masses_by_direction_mₑ": {"at 17° from [11−1]": 4.7, "at 8° from [1−11]": 10, "at 12° from [011]": "over 50"}, "electron_density_of_states_mass_mₑ": 6.3, "effective_density_of_conduction_states_at_300_K_per_cm3": 3.9e+20, "distance_to_the_next_conduction_band_of_its_spin_eV": 0.09, "hole_mass_mₑ": 9.8, "hole_masses_by_direction_mₑ": {"along a": 3.4, "at 6° from [01−1]": "over 50", "at 10° from [011]": "over 50"}, "hole_density_of_states_mass_mₑ": 9.6, "effective_density_of_valence_states_at_300_K_per_cm3": 7.5e+20, "distance_to_the_next_valence_band_of_its_spin_eV": 0.0}, "ground_state": {"method": "r²SCAN+U", "program": "dft", "energy_above_hull_meV_per_atom": 0, "magnetic_order": "antiferromagnetic"}, "notes_on_the_results": {"notes": ["Electrons: 4.73 mₑ at 17° from [11−1], 10.4 at 8° from [1−11] and 660 at 12° from [011], with a harmonic mean of 9.71. Their density-of-states mass, with all bands and valleys, is 6.25 mₑ. At the edge's own wavevector, the next band of its spin lies 0.29 eV higher. Among the states within 0.1 eV of the edge, that vertical distance falls to about 0.09 eV.", "Holes: 3.38 mₑ along a, 97 at 6° from [01−1] and 990 at 10° from [011], with a harmonic mean of 9.78. Their density-of-states mass, with all bands and valleys, is 9.61 mₑ. At the edge's own wavevector, the next band of its spin lies 0.06 eV lower. Among the states within 0.1 eV of the edge, that vertical distance falls to zero.", "The gap of these bands, 0.63 eV, is well under HSE06's, 1.81, but HSE06 can overstate the gaps of such compounds, so either may be the nearer.", "The magnetic cell is twice as large as the crystal's primitive cell. That folds the bands, so the next band can be the same one, brought from another wavevector."], "on_the_method": {"known_error": "We have no test on magnets or on bands as narrow as its electrons' and holes', whose masses depend strongly on the functional and the U, and whose real carriers often hop as small polarons."}}, "run_times": {"this_property": ["r²SCAN+U single point with band energies, 6 runs (64 atoms, 72 k-points, spin-polarised): from 2.9 min (bands at 43 k-points) to 10 min (bands at 219 k-points) on 16 vCPUs, summing to 42 min.", "BoltzTraP2, band interpolation and Boltzmann transport (64 atoms, 14 bands, 234 irreducible k-points): 7 s on 4 vCPUs (Intel Xeon).", "Together these used 11 vCPU-hours."]}}